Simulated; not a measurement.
{"formula": "K2Ca2Si2O7", "space_group": "P-31m", "property": "relaxed structure and formation energy", "method": {"name": "r²SCAN", "program": "dft", "known_error": "On oxides and halides in our tests, it missed measured formation enthalpies by 0.07 eV per atom and volumes by 1% on average. Its competing phases and elements may have used any of our builds. Put on one zero, their energies agreed within 0.13 meV per atom in nine of ten, but about one magnetic run in fifty ended in another state."}, "notes": ["A learned potential took the relaxation's first steps, and DFT finished it. No distortion of lower symmetry was looked for, except any that an order of spins or orbitals brings, so the crystal may be unstable against one.", "The hull is built from a list of measured and predicted phases of these elements, in the same method. Most of those were relaxed by a learned potential and then loosely by DFT, which in a few left the potential's cell as it was.", "A label such as O1 counts that element's sites, in the structure's order.", "The formation energy is relative to bcc K, fcc Ca, diamond Si and O₂ molecules.", "Our list of phases has no other structure of this formula, so none was compared.", "The gap in r²SCAN is typically 20 to 30% too narrow, by our tests."], "values": {"formation_energy_eV_per_atom": -2.956, "energy_above_hull_meV_per_atom": 11, "cohesive_energy_eV_per_atom": 5.65, "band_gap_eV": 5.62, "gap_is_direct": false, "least_direct_gap_eV": 5.82, "density_g_per_cm3": 3.1, "volume_Å3_per_atom": 13.44, "magnetic_order": "none", "dimensions_of_bonding": 3, "is_polar": false, "nearest_neighbours_Å": {"Si–O": 1.63, "Ca–O": 2.36, "K–O": 2.84}, "neighbours": {"K": "9 O (6 at 2.84 and 3 at 3.12 Å) and 3 K at 3.12 Å", "Ca": "6 O at 2.36 Å [CaO₆ octahedron, angles 84 to 97°]", "Si": "4 O (3 at 1.63 and 1 at 1.67 Å) [SiO₄ tetrahedron, angles 105 to 114°]", "O1": "2 Si at 1.67 Å (180° apart) and 6 K at 3.12 Å", "O2": "1 Si at 1.63 Å, 2 Ca at 2.36 Å and 2 K at 2.84 Å"}, "shortest_distances_of_other_pairs_Å": {"Ca–Ca": 3.12, "Si–Si": 3.34, "K–Ca": 3.45, "K–Si": 3.54, "Ca–Si": 3.59}, "lowest_mixture_of_other_formulas": [{"formula": "K2Ca6Si4O15", "space_group": "P2/c", "share_of_atoms": 0.623, "formation_energy_eV_per_atom": -3.157, "structure_is_from": "OQMD"}, {"formula": "K4CaSi3O9", "space_group": "Ama2", "share_of_atoms": 0.262, "formation_energy_eV_per_atom": -2.776, "structure_is_by_analogy": true}, {"formula": "K6Si2O7", "space_group": "P2_1/c", "share_of_atoms": 0.115, "formation_energy_eV_per_atom": -2.369, "structure_is_from": "the Materials Project"}], "energy_above_that_mixture_meV_per_atom": 11}, "structure": {"cell": {"a": 5.41, "c": 6.893}, "sites": [["K", "2c", "1/3", "2/3", 0], ["Ca", "2d", "1/3", "2/3", 0.5], ["Si", "2e", 0, 0, 0.2426], ["O", "1a", 0, 0, 0], ["O", "6k", 0.2915, 0, 0.3027]], "relaxed_in": "r²SCAN", "before_relaxation": {"source": "a calculated one, made by putting other elements into a structure from the Materials Project or the Crystallography Open Database and relaxing it with the learned potential PET-OMat", "space_group": "P-31m", "cell": {"a": 5.478, "c": 6.95}, "sites": [["K", "2c", "1/3", "2/3", 0], ["Ca", "2d", "1/3", "2/3", 0.5], ["Si", "2e", 0, 0, 0.2431], ["O", "1a", 0, 0, 0], ["O", "6k", 0.2911, 0, 0.3031]]}}, "notes_on_the_results": {"notes": ["Through its 6 O, Ca shares edges with 3 Ca, and corners with 6 Si. Through its 4 O, Si shares corners with 6 Ca and 1 Si (Si–O–Si 180°). That count leaves out K.", "No moments survive from a start with parallel spins.", "The band gap is indirect, from A to Γ. The least direct gap lies at Γ."]}, "run_times": {"relaxation_and_ground_state": ["The learned potential PET-MAD, first guess at the structure, which DFT may not use (13 atoms): 12 s on 4 vCPUs (AMD EPYC).", "r²SCAN single point, 2 runs (13 atoms): 6 s (81 k-points, spin-polarised) and 7 s (294 k-points) on 4 vCPUs (AMD EPYC).", "r²SCAN relaxation (13 atoms, 81 k-points, 5 steps): 3 s on one H100 GPU.", "r²SCAN single point with band energies, 2 runs (13 atoms, 81 k-points): 5 s (bands at 12 k-points) and 11 s (bands at 54 k-points) on 4 vCPUs.", "Together these used 2.7 vCPU-minutes and 3 s of an H100."]}}